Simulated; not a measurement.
{"formula": "SrZrRuO6", "space_group": "P-31c", "property": "electric field gradients and quadrupole couplings", "method": {"name": "r²SCAN", "program": "dft", "known_error": "In our tests on 74 crystals, none a known magnet or with a U, 83 quadrupole couplings lay typically 10% from the measured ones, but small ones can be far off, and in four salts with nearly degenerate d orbitals Fe's Mössbauer splittings were mostly 1.6 to 3 times too large."}, "notes": ["The gradients are for atoms at rest. Vzz is the tensor's principal value of largest size. A coupling is the size of eQVzz/h, for the isotope's tabulated quadrupole moment Q (Stone, IAEA, INDC(NDS)-0833, 2021).", "The gradients are those of the magnetic state, whose order, uneven filling of the orbitals or slight distortion can give a site a gradient or an asymmetry that the structure's symmetry forbids. Where it makes a site's atoms differ, the largest is given. An NQR line leaves out the hyperfine field of that order, which would split it.", "The remaining notes are on the crystal's structure and ground state.", "Without a U, r²SCAN can turn an insulating oxide or halide with moments into a metal.", "r²SCAN can give a metal moments that are too large, or that the real one lacks, and can choose the wrong order."], "caution": "Some of these results are doubtful; see the notes after them.", "values": {"sites": {"Sr": {"Vzz_1e21_V_per_m2": -2.74, "asymmetry": 0.0, "isotope": "87Sr", "quadrupole_coupling_size_MHz": 20.2, "highest_NQR_line_MHz": 3.37}, "Zr": {"Vzz_1e21_V_per_m2": 4.62, "asymmetry": 0.0, "isotope": "91Zr", "quadrupole_coupling_size_MHz": 19.7, "highest_NQR_line_MHz": 5.9}, "Ru": {"Vzz_1e21_V_per_m2": -3.22, "asymmetry": 0.0, "isotope": "101Ru", "quadrupole_coupling_size_MHz": 35.8, "highest_NQR_line_MHz": 10.7}, "O": {"Vzz_1e21_V_per_m2": 4.93, "asymmetry": 0.68, "Vzz_axis": "towards a neighbouring Ru", "isotope": "17O", "quadrupole_coupling_size_MHz": 3.05, "highest_NQR_line_MHz": 0.852}}}, "structure": {"cell": {"a": 5.341, "c": 10.542}, "sites": [["Sr", "2b", 0, 0, 0], ["Zr", "2c", "1/3", "2/3", 0.25], ["Ru", "2d", "2/3", "1/3", 0.25], ["O", "12i", 0.024, 0.386, 0.6471]], "relaxed_in": "r²SCAN", "starting_structure": "a calculated one from the Alexandria database"}, "ground_state": {"method": "r²SCAN", "program": "dft", "energy_above_hull_meV_per_atom": 115, "magnetic_order": "ferromagnetic"}, "notes_on_the_results": {"notes": ["By Löwdin's projections, O's p orbital along the axis of Vzz holds 1.55 electrons, and the two across it 1.66 each on average. These counts move charge from anions to cations, so they compare only between sites with like neighbours, and to about 0.03 electron. In our tests an imbalance of under 0.2 electron followed the gradient poorly.", "At Sr, Zr and Ru, a coarser mesh of k-points may change the gradient by up to a quarter, or by 0.04 × 10²¹ V/m² where it is small.", "The remaining notes are on the crystal's structure and ground state.", "The Ru ions lie on a symmetry axis and, by a rough count from the net moment, may have their d level partly filled. Uniform strains that split it led to no clearly lower state, but no run started from a Jahn–Teller distortion that alternates from ion to ion. So r²SCAN could have missed a gap that needs such a distortion, or an order of the orbitals or charges.", "The ground state leaves out spin–orbit coupling, which is strong on Ru, and can change or remove the moments, and with them the order and any gap."]}, "run_times": {"this_property": ["r²SCAN single point with electric field gradients, 2 runs (18 atoms, spin-polarised): 28 s (405 k-points) and 48 s (726 k-points) on 16 vCPUs (AMD EPYC).", "r²SCAN single point (18 atoms, 600 k-points, spin-polarised): 39 s on 16 vCPUs (AMD EPYC).", "Together these used 31 vCPU-minutes."]}}